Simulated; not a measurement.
{"formula": "RbK2Te3", "space_group": "Cmcm", "property": "plasma frequency and Fermi velocity", "method": {"name": "r²SCAN+rVV10", "program": "The DFT code and BoltzTraP2 26.3.1", "known_error": "In our tests on 28 metals, its plasma frequencies missed the measured ones by 13% in the median and were mostly too high, most of all in the magnets Fe and FeSn, at 1.7 and 2.6 times the measured."}, "caution": "Some of these results are doubtful; see the notes after them.", "structure": {"cell": {"a": 17.669, "b": 9.615, "c": 6.1}, "sites": [["Rb", "4c", 0, 0.1684, 0.25], ["K", "8g", 0.1793, 0.6725, 0.25], ["Te", "4c", 0, 0.5414, 0.25], ["Te", "8e", 0.1679, 0, 0]], "relaxed_in": "r²SCAN+rVV10", "starting_structure": "a calculated one from the Alexandria database"}, "values": {"plasma_frequency_eV": null, "rms_fermi_velocity_1e5_m_per_s": null, "resistivity_times_mean_free_path_1e-16_ohm_m2": null}, "ground_state": {"method": "r²SCAN+rVV10", "program": "dft", "energy_above_hull_meV_per_atom": 77, "magnetic_order": "none"}, "notes_on_the_results": {"notes": ["The sums over the Fermi surface are at 300 K, without spin–orbit coupling. The plasma frequency is Drude's, unscreened. All electrons are taken to have one mean free path λ, which isn't calculated. Correlations that make electrons heavier are left out. The figures below failed a check, so they are only a guide, and aren't given as values.", "The plasma frequency is 5.16 eV along c, 0.13 along b and 0.09 along a, with a root mean square of 2.98. The root-mean-square velocity is 6.67 × 10⁵ m/s. On their own k-mesh, these sums have 0.33 states per eV and atom at the Fermi level.", "The resistivity times λ is 21.4 × 10⁻¹⁶ Ω m² along c, 2000 along b and 4200 along a, with a harmonic mean of 63.3. A product of over 999 isn't given as a value, since it is only rough, and the k-mesh's noise can make it far too low.", "The figures for some directions aren't settled, since a plasma frequency differs by 0.25 eV between the two densest k-meshes that were used.", "These figures fail our check of the slopes at some points, where the interpolated ones are about 16% too shallow."]}, "run_times": {"this_property": ["r²SCAN+rVV10 single point with band energies, 18 runs (12 atoms, 96 k-points): from 18 s (bands at 33 k-points) to 3.6 min (bands at 1,935 k-points) on 16 vCPUs, summing to 30 min.", "BoltzTraP2, band interpolation and Boltzmann transport, 5 runs (12 atoms, 8 bands): from 2 s (33 irreducible k-points) to 8 s (1,259 irreducible k-points) on 4 vCPUs (AMD EPYC), summing to 22 s.", "BoltzTraP2, band interpolation and Boltzmann transport, 2 runs (12 atoms, 8 bands): 38 s (3,456 irreducible k-points) and 5.0 min (9,672 irreducible k-points) on 32 vCPUs (AMD EPYC).", "Together these used 11 vCPU-hours."]}}